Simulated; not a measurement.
{"formula": "Sr3ScIrO6", "space_group": "R-3c", "property": "dielectric response", "method": {"name": "r²SCAN perturbation theory, at 0 K", "program": "dft", "known_error": "In our tests against measurements, in r²SCAN, electronic permittivities under 5, in transition metals' compounds, were typically 10% off (4 crystals), and static ones under 20 were 4% off (85, mostly measured at room temperature)."}, "notes": ["The indices and the reflectance, at normal incidence, hold well below the gap and above the vibrations, and the polarisability is by Clausius and Mossotti's relation. A single permittivity is a mean over directions, and the single index and the reflectance follow from the mean electronic permittivity. The principal indices are listed lowest first, and the birefringence is their spread.", "Tensors have x along a and y in the plane of a and b, and a Born tensor is that of the atom at its site's listed position, with a row for each direction of the field.", "The listed frequencies are harmonic, at Γ and transverse, with each degenerate set given once. Stability away from Γ wasn't calculated.", "The values leave out spin–orbit coupling.", "The remaining notes are on the crystal's structure and ground state.", "In our tests on compounds of Rh, Ir, Pd, Pt or Au with oxygen or a halogen, the gap in r²SCAN was typically 30 to 50% narrower than HSE06's, which may itself be too wide.", "With spin–orbit coupling a gap in r²SCAN is usually too narrow, so it needn't be nearer the real one than the gap without."], "structure": {"cell": {"a": 9.674, "c": 11.141}, "sites": [["Sr", "18e", 0.3692, 0, 0.25], ["Sc", "6a", 0, 0, 0.25], ["Ir", "6b", 0, 0, 0], ["O", "36f", 0.0198, 0.1731, 0.3799]], "relaxed_in": "r²SCAN", "starting_structure": "a guess, made by putting other elements into another crystal's structure, and relaxing or resizing it with learned potentials"}, "values": {"static_permittivity": 13.4, "electronic_permittivity": 4.55, "ionic_permittivity": 8.83, "refractive_index": 2.13, "principal_refractive_indices": [2.04, 2.04, 2.306], "birefringence": 0.266, "reflectance_below_the_gap": 0.131, "electronic_polarisability_Å3_per_formula_unit": 19.5, "static_permittivity_tensor": [[11.8, 0, 0], [0, 11.8, 0], [0, 0, 16.5]], "electronic_permittivity_tensor": [[4.16, 0, 0], [0, 4.16, 0], [0, 0, 5.32]], "born_charges_e": [{"site": "Sr", "mean": 2.69, "tensor": [[2.77, 0, 0], [0, 2.97, 0.31], [0, 0.23, 2.31]]}, {"site": "Sc", "mean": 3.54, "tensor": [[2.09, 0, 0], [0, 2.09, 0], [0, 0, 6.42]]}, {"site": "Ir", "mean": 0.84, "tensor": [[0.77, -0.03, 0], [0.03, 0.77, 0], [0, 0, 0.99]]}, {"site": "O", "mean": -2.07, "tensor": [[-1.6, 0.45, -0.16], [0.38, -2.23, 0.33], [-0.24, 0.44, -2.39]]}], "infrared_active_frequencies_cm-1": [119, 120, 127, 130, 159, 174, 254, 255, 273, 314, 366, 377, 394, 398, 506, 514, 557], "permittivity_that_each_adds": [0.14, 0.0, 0.04, 0.93, 3.07, 0.38, 0.03, 0.29, 1.06, 0.07, 0.1, 0.15, 1.37, 0.29, 0.21, 0.11, 0.6], "other_optical_frequencies_cm-1": [115, 115, 129, 144, 155, 171, 171, 194, 213, 215, 220, 255, 271, 284, 337, 355, 385, 415, 470, 506, 547, 575, 601, 603, 624], "highest_polar_longitudinal_frequency_cm-1": 638}, "ground_state": {"method": "r²SCAN", "program": "dft", "energy_above_hull_meV_per_atom": 0, "magnetic_order": "none"}, "notes_on_the_results": {"notes": ["Of the 8.83 that the ions add to the mean permittivity, 3.07 comes from the vibration at 159 cm⁻¹ (kinetic energy 50% Sr and 44% Ir), 1.37 from that at 394 cm⁻¹ (78% O and 12% Sc) and 1.06 from that at 273 cm⁻¹ (66% Sc, 17% Ir and 15% O). The lowest vibration that adds 0.1 or more is at 119 cm⁻¹ (88% Sr), and adds 0.14. The polar vibrations' mean frequency, weighted by what each adds and taken over inverse squares, is 193 cm⁻¹.", "The lowest optical vibration's kinetic energy is 96% Sr, and the highest one's 100% O.", "The structure's symmetry forbids piezoelectricity."]}, "run_times": {"this_property": ["r²SCAN DFPT Γ-point phonons, permittivity and Born charges with their ground state (22 atoms, 54 k-points, further k-points of its own for the field's response): 58 s on 16 vCPUs (AMD EPYC)."]}}